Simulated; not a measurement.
{"formula": "SbF3", "space_group": "Ama2", "property": "an error bar on a formation energy", "method": {"name": "BEEF-vdW's ensemble, starting from the crystal as relaxed in r²SCAN+rVV10", "program": "VASP 6.6.1", "settings": {"compare": "elements"}, "run_in": "BEEF-vdW", "as_run": ["Energies in BEEF-vdW, by VASP. Each spread is one standard deviation over its ensemble of functionals, with the structures and densities held.", "The crystal was relaxed again in BEEF-vdW, and its volume grew by 20.8%."], "by_quantity": ["formation energy: BEEF-vdW, with its ensemble's spread"], "in_general": "The crystal, its elements and competing phases are relaxed in BEEF-vdW, which has an ensemble of variants (Wellendorff et al., 2012). All variants are GGAs with the same dispersion, so their spread misses shared errors. Of our 124 nonmagnetic compounds, 65% had a measured enthalpy within one spread. BEEF-vdW's formation enthalpies averaged 0.18 eV per atom too shallow for insulators, 0.12 for carbides, nitrides and borides, and about right for intermetallics. VASP gives the energies, their parts, forces and stresses, and ASE makes the ensemble's members from the parts. Our own scripts step the structures to their minima, take differences between phases, and work out the members' spread and shares."}, "notes": ["Energies in BEEF-vdW, by VASP. Each spread is one standard deviation over its ensemble of functionals, with the structures and densities held.", "It wasn't set against any competing phase."], "caution": "Some of these results are doubtful; see the notes after them.", "values": {"formation_energy_in_BEEF-vdW_in_eV_per_atom": "-2.453 (relaxed again to a c axis 11% longer than its ground state's)", "spread_of_the_formation_energy_over_BEEF-vdW's_ensemble_in_eV_per_atom": "0.206 (relaxed again to a c axis 11% longer than its ground state's)"}, "structure": {"cell": {"a": 7.207, "b": 7.296, "c": 4.722}, "sites": [["Sb", "4b", 0.25, 0.2061, 0], ["F", "4b", 0.25, 0.4616, 0.1397], ["F", "8c", 0.0715, 0.2945, 0.7154]], "relaxed_in": "r²SCAN+rVV10", "starting_structure": "a measured one from the Crystallography Open Database"}, "notes_on_the_results": {"notes": ["The crystal was relaxed again in BEEF-vdW, and its volume grew by 20.8%.", "Formation energy: −2.453 eV per atom, with a spread of 0.206, from rhombohedral Sb (space group R-3m) and F₂ molecules.", "In BEEF-vdW the crystal relaxed again to a c axis 11% longer than its ground state's. So a difference from a value for the ground state's structure may be partly the structure's."], "on_the_method": {"uncertainty_of_the_calculation": {"formation energy": "0.21 eV per atom"}}}, "run_times": {"this_calculation": ["VASP, BEEF-vdW single point (8 atoms, 48 k-points, light settings): 27 s on 16 vCPUs (Intel Xeon).", "The learned potential PET-OMat, finite-difference Hessian to precondition DFT's relaxation, 3 runs (8 atoms): 9 to 16 s each on 4 vCPUs (AMD EPYC), summing to 35 s.", "VASP, BEEF-vdW relaxation, 3 runs (8 atoms): from 1.7 min (32 k-points, 3 steps) to 4.2 min (144 k-points, 3 steps) on 16 vCPUs, summing to 9.6 min.", "VASP, BEEF-vdW single point with its error ensemble, 3 runs: from 56 s (8 atoms, 144 k-points) to 3.0 min (2 atoms, 1 k-point) on 16 vCPUs, summing to 5.2 min.", "Together these used 4.1 vCPU-hours."]}}